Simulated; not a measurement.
{"formula": "C4H8Br2CdN8", "space_group": "P2_1/c", "property": "Bader charges", "method": {"name": "r²SCAN+rVV10, with Bader's analysis of the density", "program": "our DFT code", "known_error": "In our tests on over 100 crystals, our DFT code's and VASP's mean charges of an element differed by 0.01 e in the median, and by about 0.3 e at most, in perchlorates, where our DFT code's match a calculation with all the electrons."}, "notes": ["Sites are numbered by element in the order of the structure's list, and are given only where an element's atoms differ by 0.05 e or more.", "A Bader charge is not an oxidation state: in a salt it's usually smaller, and in an alloy it also counts how the atoms share the space.", "Our own script averages the atoms' charges, and gives any maximum of the density on a bond between two like atoms of a non-metal or metalloid to those atoms.", "The remaining notes are on the crystal's structure and ground state.", "The gap in r²SCAN+rVV10 is typically 20 to 30% too narrow, by our tests."], "values": {"mean_charges_e": {"Cd": 1.21, "C": 1.79, "N": -1.37, "H": 0.48, "Br": -0.63}, "charges_of_unlike_sites_e": {"C1": 1.76, "C2": 1.83, "N1": -1.45, "N2": -1.43, "N3": -1.31, "N4": -1.31}, "mean_basin_volumes_Å3": {"Cd": 16.0, "C": 5.6, "N": 17.0, "H": 3.1, "Br": 37.5}}, "structure": {"cell": {"a": 3.895, "b": 8.33, "c": 17.27, "beta": 101.29}, "sites": [["Cd", "2a", 0, 0, 0], ["C", "4e", -0.0059, 0.0131, 0.8103], ["C", "4e", 0.2049, 0.011, 0.6943], ["N", "4e", 0.0525, 0.5602, 0.2489], ["N", "4e", 0.0866, 0.5646, 0.6324], ["N", "4e", 0.2523, 0.5784, 0.1337], ["N", "4e", 0.3114, 0.1631, 0.7001], ["H", "4e", 0.1905, 0.697, 0.1318], ["H", "4e", 0.2178, 0.2379, 0.7376], ["H", "4e", 0.3591, 0.5318, 0.0899], ["H", "4e", 0.3971, 0.2142, 0.6539], ["Br", "4e", 0.4768, 0.7339, 0.4746]], "relaxed_in": "r²SCAN+rVV10", "starting_structure": "a calculated one from the Materials Project"}, "ground_state": {"method": "r²SCAN+rVV10", "program": "our DFT code", "energy_above_hull_meV_per_atom": 95, "magnetic_order": "none"}, "run_times": {"this_property": ["Our DFT code, r²SCAN+rVV10 single point with Bader charges (46 atoms, 80 k-points): 27 s on 16 vCPUs (AMD EPYC)."]}}